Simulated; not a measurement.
{"formula": "BaMg2Pb2", "space_group": "P4/nmm", "property": "Seebeck coefficient against doping and temperature", "of": {"carriers": "holes"}, "method": {"name": "Boltzmann equation at a constant relaxation time, on HSE06's bands with spin–orbit coupling, as our own script fitted them to its levels and r²SCAN's", "program": "The DFT code and BoltzTraP2 26.3.1", "known_error": "In our tests on five undoped semimetals at 300 K, it had the wrong sign in two, and missed the measured coefficients by 8 to 79 μV/K, while it gave another, Fe₂VAl, a false gap of about 1 eV. In later tests with the DFT code on ScAs and WSi₂, whose bands overlap by over 1 eV, it had the right signs, and missed their small coefficients by up to 7 μV/K. Our only test on a doped crystal whose bands overlap by over 0.1 eV in r²SCAN was Cu₃SbSe₄, which is really a semiconductor, and there it missed measured coefficients by up to 370 μV/K. Our checks add no k-points between the lines that a note describes, so a value can occasionally be off by several times what they show, above all where many bands cross near an edge, as in a supercell."}, "notes": ["Each mass is that of one parabolic band with as many holes and the same conductivity or Seebeck coefficient. Those are of the holes alone, and count the undoped crystal's own among them.", "While one sign of carrier conducts, the coefficient depends on how the relaxation time changes with energy, and not on its length. The second set of values has scattering in proportion to the density of states, which in doped crystals missed measurements by more, nearly always falling short, and sometimes had the wrong sign. Among undoped semimetals it had the measured sign in CoSi, NbP, NbAs, TaAs and ScAs, but on r²SCAN's bands not in Fe₂VAl.", "Doping only moves the Fermi level in the static crystal's bands, which is crude at 10²¹ per cm³. Phonon drag and polarons are left out, and whether the crystal can be so doped or so heated isn't calculated."], "caution": "Some of these results are doubtful; see the notes after them.", "structure": {"origin_choice": 2, "cell": {"a": 4.985, "c": 12.297}, "sites": [["Ba", "2c", 0.25, 0.25, 0.25], ["Mg", "2a", 0.75, 0.25, 0], ["Mg", "2c", 0.25, 0.25, 0.6351], ["Pb", "2b", 0.75, 0.25, 0.5], ["Pb", "2c", 0.25, 0.25, 0.8661]], "relaxed_in": "r²SCAN", "starting_structure": "a measured one from the Crystallography Open Database"}, "values": {"net_doping_per_cm3": [1e+18, 1e+19, 1e+20, 1e+21], "seebeck_coefficient_microvolt_per_K": {"300 K": [-19, -19, -24, -46], "600 K": [-35, -36, -40, -56], "900 K": [-44, -44, -47, -56]}, "seebeck_coefficient_with_scattering_by_density_of_states_microvolt_per_K": {"300 K": [-33, -34, -39, -40], "600 K": [-54, -54, -58, -71], "900 K": [-68, -69, -72, -86]}, "seebeck_coefficient_by_axis_microvolt_per_K": {"a": {"300 K": [-19, -20, -25, -51], "600 K": [-37, -37, -42, -62], "900 K": [-46, -46, -49, -62]}, "c": {"300 K": [null, null, null, 26], "600 K": [null, 66, 65, 48], "900 K": [84, 84, 83, 62]}}, "conductivity_over_relaxation_time_1e18_per_ohm_m_s": {"300 K": [250, 250, 240, 100], "600 K": [240, 240, 230, 130], "900 K": [230, 230, 220, 150]}, "conductivity_over_relaxation_time_by_axis_1e18_per_ohm_m_s": {"a": {"300 K": [370, 370, 360, 140], "600 K": [350, 350, 330, 180], "900 K": [340, 340, 320, 210]}, "c": {"300 K": [null, null, null, 19], "600 K": [null, 11, 12, 20], "900 K": [11, 11, 12, 19]}}, "undoped_seebeck_coefficient_microvolt_per_K": {"300 K": -18, "600 K": -35, "900 K": -44}, "undoped_seebeck_coefficient_with_scattering_by_density_of_states_microvolt_per_K": {"300 K": -33, "600 K": -54, "900 K": -68}, "undoped_seebeck_coefficient_by_axis_microvolt_per_K": {"a": {"300 K": -19, "600 K": -37, "900 K": -46}, "c": {"300 K": null, "600 K": 66, "900 K": 84}}, "undoped_conductivity_over_relaxation_time_1e18_per_ohm_m_s": {"300 K": 250, "600 K": 240, "900 K": 230}, "undoped_conductivity_over_relaxation_time_by_axis_1e18_per_ohm_m_s": {"a": {"300 K": 370, "600 K": 350, "900 K": 340}, "c": {"300 K": null, "600 K": 11, "900 K": 11}}, "undoped_carriers_of_each_sign_per_cm3": {"300 K": 7e+20, "600 K": 7.2e+20, "900 K": 7.5e+20}, "fermi_level_below_the_valence_band_top_eV": {"300 K": [0.63, 0.63, 0.65, 0.77], "600 K": [0.63, 0.63, 0.64, 0.77], "900 K": [0.62, 0.62, 0.64, 0.77]}, "conductivity_mass_in_electron_masses": {"300 K": [0.81, 0.81, 0.82, 0.81], "600 K": [0.78, 0.78, 0.79, 0.72], "900 K": [0.74, 0.74, 0.74, 0.7]}, "seebeck_mass_in_electron_masses": {"300 K": [0.48, 0.48, 0.52, 1.6], "600 K": [0.67, 0.68, 0.74, 1.6], "900 K": [0.83, 0.84, 0.89, 1.4]}, "overlap_of_these_bands_eV": 0.92}, "ground_state": {"method": "r²SCAN", "program": "dft", "energy_above_hull_meV_per_atom": 0, "magnetic_order": "none"}, "notes_on_the_results": {"notes": ["The bands are r²SCAN's, corrected by a fit to HSE06's own levels at 48 k-points. Near the edges the fit misses a point that is left out of it by about 8 meV, on average.", "The bands have an overlap of 0.92 eV. A narrow gap or an overlap can change much with the method, and these results with it.", "The sums count the calculated bands' states within 1.2 eV of the band edges, with BoltzTraP2's limit on the Fermi function's argument (fd._FD_XMAX) set to 60. For the second set, our script finds the mean squared velocity at each energy in bins of 0.005 meV, on up to eight randomly shifted k-meshes.", "BoltzTraP2 interpolated the bands from 1,331 k-points that symmetry leaves distinct, and misses further points near the edges by about 4 meV. The crystal's lattice planes lie up to 12.3 Å apart, so each k-point near a band edge was put on a line of 16 across the zone, at right angles to those planes. As a check, the sums were repeated with lines of half as many, and with a Fourier series that is smoother from one line to the next, and on a coarser mesh of the interpolated bands, each time with other random shifts. That changes the given tables of Seebeck coefficients and conductivities by 5% or less, with a coefficient's size taken as at least 86 μV/K and at most 500. Any that it changes by over 5%, or doesn't give, is null, as is an axis's coefficient wherever its conductivity is. So is any mass or power factor that rests on one, or itself changes by over 10%, or whose best doping isn't settled.", "If the real crystal has a gap, even HSE06 may leave it too narrow or closed, since the structure was relaxed without one, which can move the bonds that set it.", "The undoped crystal's own electrons and holes change the coefficient by 10 μV/K or more up to 10²¹ per cm³ at 300 K, up to 10²¹ at 600 K and up to 10²¹ at 900 K, and the second set's often at heavier doping and lower temperature too. Those values, of which some even have their sign reversed, hang on the overlap, and on giving electrons and holes the same relaxation time.", "The undoped values hang on the overlap, and the coefficient above all on the assumption that electrons and holes have the same relaxation time.", "The values without an axis are for grains of all orientations side by side. It can conduct under 5% as well along c as it does at best, so the coefficient there is of little use, and a few carriers of the other sign can set it.", "No doping that was calculated gives the coefficient the carriers' own sign, so they have no power factor."]}, "run_times": {"this_property": ["r²SCAN+SOC single point with band energies, 10 runs (10 atoms, 196 k-points): from 12 s (bands at 6 k-points) to 45 s (bands at 88 k-points) on 16 vCPUs, summing to 5.2 min.", "Gaussian-process model of a hybrid's correction to the bands, 4 runs: 1 to 2 s each on 4 vCPUs (AMD EPYC), summing to 5 s.", "HSE06+SOC single point with band energies, 3 runs (10 atoms, 16 k-points, light settings): from 70 s (bands at 12 k-points) to 91 s (bands at 18 k-points) on 16 vCPUs (AMD EPYC), summing to 4.0 min.", "r²SCAN+SOC single point with band energies, 6 runs (10 atoms, 196 k-points, bands at 119 k-points): 85 s to 1.9 min each on 16 vCPUs (Intel Xeon), summing to 9.7 min.", "BoltzTraP2, band interpolation and Boltzmann transport, 4 runs (10 atoms, 11 bands): from 25 s (860 irreducible k-points) to 57 s (1,331 irreducible k-points) on 4 vCPUs (AMD EPYC), summing to 2.5 min.", "Together these used 5.2 vCPU-hours."]}}